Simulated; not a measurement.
{"property": "hyperfine couplings of a paramagnetic defect, as ESR and ENDOR would see them", "host": "silicon", "formula": "Si", "defect": "an interstitial B", "symbol": "B_i", "charge": 0, "spin_S": "1/2", "method": "Every coupling is calculated by DFT, and not measured, in the plane-wave PAW program VASP 6.6.1 (a patched build), with the tensors as in Szász, Hornos, Marsman and Gali (Phys. Rev. B 88, 075202). Each is under its method's name: the screened hybrid HSE06; DD-PBE0, an unscreened hybrid with a share of 1/ε∞ = 0.089 of exact exchange (with ε∞ from HSE06 in our DFT code); the meta-GGA r²SCAN; or the GGA PBEsol. With less exact exchange a trapped carrier tends to spread further. The cell has 216 sites, on r²SCAN's lattice from our DFT code, with the Γ point alone, a cutoff of 400 eV and the PAW files B and Si_GW. The starting structure and the spin came from an earlier search over sites, shapes and spins, in r²SCAN and HSE06 in our DFT code. HSE06 relaxed it at that spin, aiming at forces under 0.05 eV/Å. Each method was then made self-consistent at that one structure and spin, from HSE06's orbitals. To show the one k-point's error, which is probably smaller in the hybrids, PBEsol was also run on a 2×2×2 Monkhorst–Pack mesh. The contact term includes VASP's perturbative term for the core's polarisation at B, which VASP finds with a GGA's potential in every method. It leaves out the frozen core's polarisation at Si. The calculation is scalar-relativistic, with no spin–orbit coupling, and so has no g shift and no orbital term. It has no vibrations either. Nuclear spins, moments and abundances are from EasySpin's table, after Stone (IAEA INDC(NDS)-0658 and 0650).", "lab_check": "For nuclei other than transition-metal guests' own, the method passed its check against 73 measured couplings of 45 centres: HSE06's median error in a coupling's size was 7%, with 65 within 30%. DD-PBE0's was 7%, r²SCAN's 10% and PBEsol's 19%. HSE06's median error in 16 measured quadrupole couplings' sizes was 8%, and 58 of 71 centres had the point group of their source's model. Signs weren't checked, and many of the measured values were read from abstracts or from others' tables. Another 8 measured centres have no finished calculation.", "known_error": "In tests in HSE06 on a few centres, the largest coupling of the atom with the most spin changed by up to 7% in a cell twice as large (5 centres, in SiC, AlN, Si₃N₄ and HfO₂), by up to 3% with a higher cutoff and finer grids (9 centres), and by under 1% when relaxed further (10). In the first two of those tests, weaker couplings changed by up to 11% and 6%. All of those were at the Γ point. For five more centres in smaller cells of InGaZnO₄, In₂O₃ and ZnO, three of them at a mean-value point, the higher cutoff and finer grids changed none by over 4%. In narrower gaps the spin reaches further, and the errors are larger: for Se⁺ in Si, in PBEsol, 512 sites on a mesh changed the nearest Si's coupling by about 20%, and a weaker one by over a factor of two. Each PAW file was tested on a few small radicals or free ions, against all-electron X2C in PySCF in the same functional, with the coupling's operator by our own code. Each isotope below has VASP's error in a for the worst test with s-like spin, and for the worst with pure p or d spin, whose a comes from polarisation alone, where there was such a test. Those errors are percentages of the all-electron HSE06 value, and a positive one lies on the side away from zero. With p or d spin, much of r²SCAN's and PBEsol's difference from HSE06 in a is this error in the core's treatment, so b and the atoms' spins compare the functionals more fairly. The field gradients weren't tested in that way. Quadrupole couplings of B, Zn, Ga, Ge and In may be somewhat off. Searching 47 defects again, with three times the random moves, found a state that was over 0.1 eV lower at 5 of their 154 stable charges (3%), all in oxides.", "definitions": "Couplings are for H = S·A·I, with the state's whole spin S, and include the sign of the isotope's magnetic moment. The isotropic part a is the contact term. The axial part b is half of the dipolar principal value of largest size, so an axial tensor has a + 2b along its axis and a − b across it. At g = 2, 28.0 MHz splits a line by 1 mT. Vzz is the electric field gradient's principal value of largest size, and η is |Vxx − Vyy|/|Vzz|. In the methods other than HSE06, b and Vzz are from the principal values whose axes lie nearest to HSE06's. An atom's spin is the net spin, in electrons, of all the space that is nearer to it than to any other atom, so a vacancy's is shared among its neighbours. The parts by angular momentum are those within its PAW sphere, which misses much of a diffuse orbital and can take in some of a neighbour's. Places are in Å from the defect's middle. They and the axes are in the Cartesian frame of the primitive cell below. A small v is a vacancy.", "notes": ["In the search this charge was never the lowest, at any Fermi level in the gap, so it would be seen only out of equilibrium, as after light or irradiation."], "structure_in_HSE06": {"in_words": "One Si lies between the sites, with 1 B at 1.98 Å and 6 Si at 2.36 to 2.75 Å. One B lies 0.59 Å from a 4-fold site of Si, with 4 Si at 1.98 to 2.14 Å. Those two atoms are 1.98 Å apart.", "atoms_as_element_x_y_z_spin": ["Si -0.21 0.68 0.69 0.05", "B 0.21 -0.68 -0.69 0.36", "Si 1.71 -1.64 -1.64 0.01", "Si -0.82 0.86 -1.75 0.03", "Si -0.81 -1.75 0.85 0.03", "Si 2.02 1.22 1.25 0.14", "Si -2.11 -0.31 2.32 0.00", "Si -2.13 2.32 -0.32 0.00", "Si 0.57 2.54 2.55 0.03", "Si -0.83 1.06 3.77 0.00", "Si -0.83 3.76 1.06 0.00"]}, "spin_on_all_atoms_by_element": {"HSE06": {"B": 0.36, "Si": 0.64}, "DD-PBE0": {"B": 0.32, "Si": 0.68}, "r²SCAN": {"B": 0.36, "Si": 0.64}, "PBEsol": {"B": 0.26, "Si": 0.74}, "PBEsol on the mesh": {"B": 0.28, "Si": 0.72}}, "isotopes": {"¹¹B": {"I": "3/2", "γ/2π_MHz/T": 13.663, "Q_barn": 0.04059, "natural_abundance_percent": 80.1, "tests_on_radicals": {"with s-like spin": {"all_electron_a_in_HSE06_MHz": 375, "VASP's_error_percent": {"HSE06": 1, "r²SCAN": 2, "PBEsol": 4}}, "with pure p spin": {"all_electron_a_in_HSE06_MHz": -22.0, "VASP's_error_percent": {"HSE06": 99, "r²SCAN": -81, "PBEsol": 5}}, "VASP's_error_in_b_in_HSE06_percent": 2}}, "²⁹Si": {"I": "1/2", "γ/2π_MHz/T": -8.465, "natural_abundance_percent": 4.6832, "tests_on_radicals": {"with s-like spin": {"all_electron_a_in_HSE06_MHz": -416, "VASP's_error_percent": {"HSE06": 1, "r²SCAN": -5, "PBEsol": 2}}, "with pure p spin": {"all_electron_a_in_HSE06_MHz": -145, "VASP's_error_percent": {"HSE06": 3, "r²SCAN": -15, "PBEsol": 8}}, "VASP's_error_in_b_in_HSE06_percent": -1}}}, "about_the_shells": "No symmetry was imposed on the runs. The approximate point group has those of the crystal's operations that keep the nearby atoms within 0.07 Å (0.2 Å in a flexible network, if its bonds match), and the main spins and their couplings within 15%, in HSE06 or on a mesh if one was run. Spins and tensors are averaged over it, since the supercell and its k-point often have less symmetry than the defect. Where they split like nuclei by more than that, the group found is too low. A shell is the nuclei of one element that lie about as far from the defect's middle and whose principal values match within about 5% of the largest, by symmetry or by chance. Its values are their mean, and its place, neighbours and axis are those of one of them. Only the defect's own atoms, those with the most spin and the most strongly coupled are given, and none that lies nearly as close to the defect's image in the next cell. The values are for one frozen structure, whose spin can be gathered on fewer atoms than ESR finds. A real centre that hops or tunnels between like distortions shows their average, and one on another of the host's sites may differ.", "approximate_point_group": "Cs", "shells": [{"nucleus": "¹¹B", "count": 1, "role": "the defect's own and the one with the most spin in HSE06", "place_Å": "0.21 -0.68 -0.69", "neighbours": "4 Si at 1.98 to 2.14 Å", "spin_on_each_atom": {"HSE06": 0.361, "DD-PBE0": 0.322, "r²SCAN": 0.359, "PBEsol": 0.262, "PBEsol on the mesh": 0.281}, "spin_in_its_sphere_in_HSE06": {"s": 0.015, "p": 0.176}, "isotropic_a_MHz": {"HSE06": 35.5, "DD-PBE0": 29.6, "r²SCAN": 67.4, "PBEsol": 24.5, "PBEsol on the mesh": 25.7}, "core's_part_of_a_in_HSE06_MHz": -30.7, "axial_b_MHz": {"HSE06": 21.3, "DD-PBE0": 19.3, "r²SCAN": 22.2, "PBEsol": 15.3, "PBEsol on the mesh": 16.5}, "principal_values_in_HSE06_MHz": [78.1, 14.3, 14.2], "axis_of_b_in_HSE06": "0.69 0.51 0.51", "quadrupole_coupling_eQVzz/h_MHz": {"HSE06": -1.26, "DD-PBE0": -1.23, "r²SCAN": -1.22, "PBEsol": -1.22, "PBEsol on the mesh": -1.18}, "η_in_HSE06": 0.4}, {"nucleus": "²⁹Si", "count": 1, "role": "the defect's own", "place_Å": "-0.21 0.68 0.69", "from_the_nearest_atom_with_the_most_spin_Å": 1.98, "neighbours": "1 B at 1.98 Å and 3 Si at 2.36 to 2.52 Å", "spin_on_each_atom": {"HSE06": 0.048, "DD-PBE0": 0.046, "r²SCAN": 0.04, "PBEsol": 0.039, "PBEsol on the mesh": 0.052}, "spin_in_its_sphere_in_HSE06": {"s": 0.004, "p": 0.023, "d": 0.009}, "isotropic_a_MHz": {"PBEsol": -22.3, "PBEsol on the mesh": -30.7}, "axial_b_MHz": {"HSE06": -11.8, "DD-PBE0": -10.2, "r²SCAN": -10.8, "PBEsol": -7.64, "PBEsol on the mesh": -9.21}, "principal_values_in_HSE06_MHz": [-53.0, -18.8, -16.2], "axis_of_b_in_HSE06": "0.28 0.68 0.68"}, {"nucleus": "²⁹Si", "count": 1, "place_Å": "2.02 1.22 1.25", "from_the_nearest_atom_with_the_most_spin_Å": 3.26, "neighbours": "4 Si at 2.33 to 2.36 Å", "spin_on_each_atom": {"HSE06": 0.142, "DD-PBE0": 0.134, "r²SCAN": 0.138, "PBEsol": 0.113, "PBEsol on the mesh": 0.125}, "spin_in_its_sphere_in_HSE06": {"s": 0.009, "p": 0.055, "d": 0.001}, "isotropic_a_MHz": {"HSE06": -77.6, "DD-PBE0": -68.0, "r²SCAN": -84.2, "PBEsol": -59.8, "PBEsol on the mesh": -59.0}, "axial_b_MHz": {"HSE06": -17.7, "DD-PBE0": -16.6, "r²SCAN": -17.0, "PBEsol": -13.5, "PBEsol on the mesh": -15.6}, "principal_values_in_HSE06_MHz": [-113, -60.3, -59.4], "axis_of_b_in_HSE06": "0.54 0.59 0.59"}, {"nucleus": "²⁹Si", "count": 2, "place_Å": "-2.27 -3.09 -0.39", "from_the_nearest_atom_with_the_most_spin_Å": 3.48, "neighbours": "4 Si at 2.34 to 2.35 Å", "spin_on_each_atom": {"HSE06": 0.034, "DD-PBE0": 0.032, "r²SCAN": 0.031, "PBEsol": 0.03, "PBEsol on the mesh": 0.03}, "spin_in_its_sphere_in_HSE06": {"s": 0.003, "p": 0.008, "d": 0.002}, "isotropic_a_MHz": {"HSE06": -27.4, "DD-PBE0": -24.0, "r²SCAN": -26.7, "PBEsol": -19.6, "PBEsol on the mesh": -17.6}, "axial_b_MHz": {"HSE06": -3.32, "DD-PBE0": -3.0, "r²SCAN": -3.11, "PBEsol": -2.55, "PBEsol on the mesh": -2.57}, "principal_values_in_HSE06_MHz": [-34.1, -24.8, -23.4], "axis_of_b_in_HSE06": "0.60 0.48 0.64"}, {"nucleus": "²⁹Si", "count": 2, "place_Å": "-3.60 -4.42 1.03", "from_the_nearest_atom_with_the_most_spin_Å": 5.61, "neighbours": "4 Si at 2.35 to 2.36 Å", "spin_on_each_atom": {"HSE06": 0.021, "DD-PBE0": 0.021, "r²SCAN": 0.021, "PBEsol": 0.02, "PBEsol on the mesh": 0.02}, "spin_in_its_sphere_in_HSE06": {"s": 0.003, "p": 0.006}, "isotropic_a_MHz": {"HSE06": -23.0, "DD-PBE0": -23.3, "r²SCAN": -24.3, "PBEsol": -23.9, "PBEsol on the mesh": -22.0}, "axial_b_MHz": {"HSE06": -2.27, "DD-PBE0": -2.2, "r²SCAN": -2.33, "PBEsol": -2.08, "PBEsol on the mesh": -2.12}, "principal_values_in_HSE06_MHz": [-27.5, -21.0, -20.4], "axis_of_b_in_HSE06": "-0.55 -0.58 0.60"}, {"nucleus": "²⁹Si", "count": 1, "place_Å": "1.71 -1.64 -1.64", "from_the_nearest_atom_with_the_most_spin_Å": 2.02, "neighbours": "1 B at 2.02 Å and 3 Si at 2.35 to 2.38 Å", "spin_on_each_atom": {"HSE06": 0.012, "DD-PBE0": 0.014, "r²SCAN": 0.008, "PBEsol": 0.015, "PBEsol on the mesh": 0.016}, "spin_in_its_sphere_in_HSE06": {"s": 0.002, "p": -0.004, "d": 0.005}, "isotropic_a_MHz": {"HSE06": -20.7, "DD-PBE0": -23.5, "r²SCAN": -18.5, "PBEsol": -22.8, "PBEsol on the mesh": -29.1}, "axial_b_MHz": {"HSE06": -0.88, "DD-PBE0": -0.71, "r²SCAN": -0.66, "PBEsol": -0.43, "PBEsol on the mesh": -0.42}, "principal_values_in_HSE06_MHz": [-22.5, -20.1, -19.5], "axis_of_b_in_HSE06": "-0.20 0.69 0.69"}, {"nucleus": "²⁹Si", "count": 1, "place_Å": "1.92 3.88 3.88", "from_the_nearest_atom_with_the_most_spin_Å": 6.67, "neighbours": "4 Si at 2.32 to 2.35 Å", "spin_on_each_atom": {"HSE06": 0.021, "DD-PBE0": 0.02, "r²SCAN": 0.02, "PBEsol": 0.018, "PBEsol on the mesh": 0.021}, "spin_in_its_sphere_in_HSE06": {"s": 0.002, "p": 0.004, "d": 0.002}, "isotropic_a_MHz": {"HSE06": -16.9, "DD-PBE0": -16.1, "r²SCAN": -18.1, "PBEsol": -14.7, "PBEsol on the mesh": -11.1}, "axial_b_MHz": {"HSE06": -1.9, "DD-PBE0": -1.75, "r²SCAN": -1.84, "PBEsol": -1.28, "PBEsol on the mesh": -1.82}, "principal_values_in_HSE06_MHz": [-20.7, -15.5, -14.5], "axis_of_b_in_HSE06": "0.67 0.53 0.53"}, {"nucleus": "²⁹Si", "count": 1, "caution": "Some of these results are doubtful; see the notes after them.", "place_Å": "0.57 2.54 2.55", "from_the_nearest_atom_with_the_most_spin_Å": 4.58, "neighbours": "4 Si at 2.32 to 2.38 Å", "spin_on_each_atom": {"HSE06": 0.034, "DD-PBE0": 0.035, "r²SCAN": 0.031, "PBEsol": 0.033, "PBEsol on the mesh": 0.038}, "spin_in_its_sphere_in_HSE06": {"p": 0.006, "d": 0.003}, "isotropic_a_MHz": {"HSE06": -3.43, "DD-PBE0": -2.6, "r²SCAN": -5.04, "PBEsol": -2.03, "PBEsol on the mesh": -5.28}, "axial_b_MHz": {"HSE06": -2.83, "DD-PBE0": -3.0, "r²SCAN": -2.66, "PBEsol": -2.89, "PBEsol on the mesh": -3.34}, "principal_values_in_HSE06_MHz": [-9.09, -1.09, -0.12], "axis_of_b_in_HSE06": "0.61 -0.56 -0.56", "notes_on_the_results": {"caution": ["Between the one k-point and the mesh, PBEsol differs by over a third in this shell's largest hyperfine coupling, so every method is rough there."]}}], "agreement_between_methods": {"about": "Each is against HSE06. The overlap is 1 − Σ|s − s′|/Σ(|s| + |s′|) over all atoms, and is 1 where their spins are the same. The counts and the mean are over the shells above that have a principal value of 5 MHz or more in HSE06, and the mean is of the changes' sizes, in the principal value whose axis lies nearest to that of HSE06's largest.", "DD-PBE0": {"overlap_of_the_atoms'_spins": 0.95, "shells_with_the_same_sign_of_a": "8 of 8", "same_strongest_shell": true, "mean_change_in_the_largest_principal_value_percent": 9}, "r²SCAN": {"overlap_of_the_atoms'_spins": 0.96, "shells_with_the_same_sign_of_a": "8 of 8", "same_strongest_shell": true, "mean_change_in_the_largest_principal_value_percent": 11}, "PBEsol": {"overlap_of_the_atoms'_spins": 0.85, "shells_with_the_same_sign_of_a": "8 of 8", "same_strongest_shell": true, "mean_change_in_the_largest_principal_value_percent": 18}}, "host_crystal": {"space_group": "Fd-3m", "primitive_cell_Å": ["0.0000 2.7221 -2.7221", "-2.7221 -2.7221 0.0000", "0.0000 2.7221 2.7221"], "supercell_matrix": [[-3, -6, -3], [-3, 0, 3], [-3, 0, -3]], "nearest_image_Å": 16.3}, "run_times": ["a rough start in PBEsol or PBEsol+U, an HSE06 relaxation, and the couplings in HSE06 and then in the three other methods, and in PBEsol on a mesh, in VASP (217 atoms): 4,904 s on 32 vCPUs (Intel Xeon)."]}